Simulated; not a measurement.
{"material": "amorphous SiO₂/largely crystalline HfO₂ with an oxide layer of 75% Nb and 25% Li", "family": "dipole layers between amorphous silica and largely crystalline hafnia", "design": {"dopant": "Li", "codopant": "Nb", "share": 75}, "added_cations_1e14_per_cm2": {"Li": 1.81, "Nb": 5.44}, "method": "Learned potentials made this structure. NEP89 quenched the two films, and PET-MAD relaxed them, and then, with every mass set to 25 u, melted the middle of the stack at 5000 K, held it at 3200 K for 4.5 ps, cooled it to 1400 K in 9 ps and then to 100 K, and relaxed it. r²SCAN at 500 eV (PAW, Γ point, dipole correction) then relaxed it for up to 12 steps, towards 0.12 eV/Å. Atoms tagged 0 stayed where the potentials put them, and those tagged 2 moved as one body. The undoped stacks' and crystalline oxides' values were calculated beforehand in the DFT code, with the same PAW files. A threshold shift is the vacuum step of a blank, which is the same stack with a layer of HfO₂, less this stack's.", "check_against_measurements": "This method missed its check: for six elements, differences between mean shifts were 0.32 V off, where 0.25 was allowed and predicting no change gives 0.44. That supports a large change's direction, and not its size. The other quantities are unchecked. No measured shift was compared for Li. No measured shift was compared for Nb.", "limits": "There is no silicon channel, gate metal or fixed charge, and the layer was put at the interface by hand. The potentials have no explicit long-range electrostatics. PET-MAD's energies favour large dipoles more than r²SCAN's do, so it probably exaggerates differences between layers. The slab's free faces can set its gap. The melt's height is fixed by an assumed volume for each oxide, which the added thickness mostly repeats.", "note": "This is one small glass. Its step scatters from glass to glass by 0.6 to 1.2 V, depending on the layer, so only the mean of many is a prediction. A state's shares are as the DFT code divides it among the atoms, and another division would give other shares.", "zero_of_the_shifts": "The blank only adds HfO₂ to HfO₂, which should shift nothing, yet its vacuum step lies 0.26 ± 0.05 V from that of the stack with no layer, for an unknown cause. So the zero of these shifts is unsure by about that much, and those from the blank were mostly more negative than the measured ones.", "threshold_shift_of_all_cells_V": {"mean": -0.38, "standard_error": 0.066, "cells": 128, "mean_from_the_stack_with_no_layer": -0.116}, "r2SCAN": {"vacuum_step_hafnia_less_silica_eV": 0.055, "slab_gap_eV": 2.929, "highest_filled_state_shares": {"O": 0.96, "Si": 0.0, "Hf": 0.04, "Nb": 0.0, "Li": 0.0}, "lowest_empty_state_shares": {"O": 0.33, "Si": 0.02, "Hf": 0.02, "Nb": 0.63, "Li": 0.0}, "threshold_shift_V": -0.602, "largest_force_left_eV_per_angstrom": 0.698, "dopants": {"Li": {"effective_coordination_number": 4.43, "oxygen_bond_angstrom": 2.071, "share_of_its_oxygens_on_Si": 0.3, "share_of_its_oxygens_on_Hf": 0.7}, "Nb": {"effective_coordination_number": 4.94, "oxygen_bond_angstrom": 1.926, "share_of_its_oxygens_on_Si": 0.41, "share_of_its_oxygens_on_Hf": 0.48}}, "Si_O_Si_bridges": 40, "oxygens_on_one_Si": 16, "O_O_bonds": 0}, "structure_from_the_learned_potentials": {"cell_angstrom": [10.5, 10.5, 29.0], "elements": "O O Si Si O O O O O Si O O O Si Si Si O O Si O Si O O Si O Si O Si O O O O O O O Si Si O Si O Si Si Si O O O Si Si O Si O O O O Si O O Si O O O O O O Si O O O O O Si O Hf O O O O Hf Hf Hf O O O O O Hf O Hf O Hf O O O O Hf Hf O O Hf O O O Hf Hf Hf O O O O Hf O O Hf O O Hf Hf O O O O O O O O Hf O Hf O O O O Hf O O O Hf Hf O Hf O O Hf O O Nb O O O O Nb O O Nb Li Nb O O Li Nb O O O O O O Nb O", "tags": "010111000101001111101011001110110110000000100001010000011011101101010011221212221111212121112222121211121222112221121122122111121112122122211212111111111111111111111111", "positions_angstrom": [[4.548, 9.423, 6.133], [9.897, 3.707, 9.136], [1.286, 8.733, 8.742], [0.798, 3.752, 10.04], [8.161, 5.242, 16.592], [3.274, 1.266, 10.271], [8.358, 1.677, 8.303], [8.595, 7.397, 7.597], [8.01, 4.345, 7.408], [3.633, 5.176, 9.629], [7.079, 8.586, 5.644], [1.003, 2.246, 10.624], [4.397, 6.359, 8.52], [4.321, 5.8, 7.024], [6.32, 7.763, 13.461], [4.523, 9.674, 14.81], [8.847, 8.545, 9.999], [0.695, 5.563, 18.29], [10.07, 3.281, 15.073], [0.946, 1.65, 8.285], [9.313, 7.309, 9.035], [2.76, 8.645, 8.055], [5.912, 1.462, 9.557], [8.651, 8.689, 11.595], [8.089, 6.135, 5.417], [7.242, 4.876, 6.064], [6.7, 4.28, 14.187], [4.438, 2.178, 9.567], [5.875, 9.199, 14.061], [6.336, 0.711, 5.161], [3.523, 8.421, 14.836], [3.516, 6.042, 10.972], [6.229, 2.314, 7.201], [7.28, 8.114, 12.183], [0.312, 4.64, 11.335], [0.662, 1.818, 6.675], [0.393, 9.435, 6.068], [3.767, 2.085, 8.135], [6.037, 2.273, 5.603], [2.039, 2.406, 6.099], [8.977, 3.139, 7.872], [6.831, 1.205, 8.201], [1.692, 1.077, 9.711], [0.237, 0.528, 5.768], [6.647, 10.227, 7.58], [4.456, 2.57, 5.462], [3.451, 2.866, 6.718], [7.439, 2.994, 13.504], [1.895, 8.942, 5.626], [3.871, 5.915, 12.556], [9.952, 2.892, 6.59], [6.951, 3.549, 5.092], [3.434, 4.455, 7.0], [9.718, 8.455, 5.474], [8.378, 7.651, 6.009], [4.536, 3.798, 9.886], [2.101, 4.51, 9.386], [3.227, 8.516, 6.481], [8.734, 5.942, 12.646], [1.092, 10.312, 12.911], [10.266, 4.795, 14.528], [3.613, 6.975, 6.153], [5.105, 6.913, 12.816], [4.368, 4.356, 12.769], [6.135, 9.835, 6.083], [6.124, 3.544, 16.72], [0.512, 7.299, 8.919], [2.589, 6.191, 13.49], [0.296, 9.447, 7.681], [5.799, 5.492, 6.458], [10.113, 9.668, 13.107], [1.402, 9.958, 9.866], [1.49, 0.146, 22.379], [5.324, 8.9, 21.9], [1.127, 8.939, 18.096], [0.121, 0.15, 23.852], [1.276, 7.35, 20.305], [9.326, 1.895, 23.479], [1.489, 7.146, 22.378], [9.326, 8.894, 23.482], [3.174, 7.461, 17.158], [2.633, 2.223, 12.956], [9.286, 7.455, 16.996], [6.072, 5.837, 17.931], [5.37, 7.149, 23.858], [10.308, 5.711, 16.412], [8.181, 0.145, 23.907], [5.135, 5.489, 19.738], [2.601, 1.896, 22.095], [7.846, 6.898, 18.429], [6.612, 1.41, 17.948], [8.552, 5.138, 19.101], [0.122, 7.149, 23.852], [8.181, 3.646, 23.906], [4.074, 8.894, 23.483], [6.738, 7.146, 22.384], [6.837, 8.899, 18.317], [0.074, 5.402, 21.894], [10.419, 9.002, 16.373], [7.849, 1.896, 22.095], [1.338, 0.178, 20.118], [4.816, 0.006, 16.171], [4.973, 1.853, 16.89], [1.489, 3.646, 22.378], [5.322, 8.886, 19.772], [8.181, 7.145, 23.908], [5.37, 0.148, 23.856], [7.85, 5.397, 22.094], [9.128, 10.102, 17.485], [2.289, 0.205, 18.147], [7.852, 8.895, 22.096], [5.37, 3.648, 23.858], [4.073, 5.395, 23.484], [3.304, 2.141, 17.881], [1.087, 3.459, 19.998], [4.074, 1.895, 23.484], [7.481, 3.673, 18.349], [3.297, 4.881, 18.904], [0.075, 8.9, 21.895], [5.323, 5.401, 21.9], [2.031, 5.056, 16.289], [0.121, 3.647, 23.85], [2.929, 3.647, 23.906], [9.096, 7.618, 19.759], [4.579, 5.741, 15.496], [10.418, 1.776, 19.834], [6.294, 3.817, 19.947], [6.739, 0.145, 22.384], [6.566, 10.471, 20.274], [0.895, 1.718, 18.084], [6.501, 7.058, 20.201], [2.929, 0.146, 23.906], [2.38, 6.712, 18.776], [0.074, 1.901, 21.893], [2.603, 8.896, 22.092], [4.041, 2.731, 15.256], [9.326, 5.396, 23.48], [6.738, 3.646, 22.384], [5.323, 1.901, 21.9], [1.714, 3.658, 18.038], [8.661, 2.623, 14.517], [2.928, 7.146, 23.905], [10.491, 8.907, 19.858], [2.601, 5.396, 22.093], [4.006, 7.249, 19.851], [2.867, 6.642, 15.504], [10.289, 3.572, 16.683], [9.779, 9.742, 14.655], [3.924, 9.994, 18.935], [10.018, 8.156, 12.432], [8.916, 4.887, 11.328], [7.964, 3.352, 11.991], [3.824, 0.365, 13.891], [4.353, 2.634, 13.489], [10.097, 5.675, 20.047], [1.917, 0.849, 14.218], [8.934, 10.239, 12.11], [1.782, 0.016, 15.974], [0.482, 6.189, 13.298], [7.768, 0.13, 18.719], [0.857, 7.291, 15.503], [8.697, 2.214, 18.948], [9.208, 0.029, 20.078], [6.929, 6.926, 14.722], [8.708, 6.009, 9.78], [0.679, 2.185, 14.636], [6.414, 5.332, 15.731], [6.19, 1.952, 13.31]]}, "structure_after_r2SCAN": {"cell_angstrom": [10.5, 10.5, 29.0], "elements": "O O Si Si O O O O O Si O O O Si Si Si O O Si O Si O O Si O Si O Si O O O O O O O Si Si O Si O Si Si Si O O O Si Si O Si O O O O Si O O Si O O O O O O Si O O O O O Si O Hf O O O O Hf Hf Hf O O O O O Hf O Hf O Hf O O O O Hf Hf O O Hf O O O Hf Hf Hf O O O O Hf O O Hf O O Hf Hf O O O O O O O O Hf O Hf O O O O Hf O O O Hf Hf O Hf O O Hf O O Nb O O O O Nb O O Nb Li Nb O O Li Nb O O O O O O Nb O", "tags": "010111000101001111101011001110110110000000100001010000011011101101010011221212221111212121112222121211121222112221121122122111121112122122211212111111111111111111111111", "positions_angstrom": [[4.548, 9.423, 6.133], [9.913, 3.744, 9.097], [1.286, 8.733, 8.742], [0.797, 3.788, 10.017], [8.178, 6.273, 16.48], [3.265, 1.311, 10.288], [8.358, 1.677, 8.303], [8.595, 7.397, 7.597], [8.01, 4.345, 7.408], [3.616, 5.242, 9.651], [7.079, 8.586, 5.644], [0.998, 2.282, 10.596], [4.397, 6.359, 8.52], [4.321, 5.8, 7.024], [6.181, 8.404, 13.298], [4.449, 10.354, 14.62], [8.976, 8.624, 10.054], [0.975, 6.267, 18.29], [9.826, 3.889, 15.232], [0.946, 1.65, 8.285], [9.321, 7.371, 9.05], [2.76, 8.645, 8.055], [5.9, 1.498, 9.539], [8.76, 8.992, 11.624], [8.089, 6.135, 5.417], [7.242, 4.876, 6.064], [6.811, 5.119, 14.144], [4.424, 2.222, 9.58], [5.677, 9.906, 13.635], [6.336, 0.711, 5.161], [3.499, 9.058, 14.709], [3.464, 6.234, 10.898], [6.229, 2.314, 7.201], [7.338, 8.526, 12.156], [0.361, 4.659, 11.321], [0.662, 1.818, 6.675], [0.393, 9.435, 6.068], [3.767, 2.085, 8.135], [6.037, 2.273, 5.603], [2.039, 2.406, 6.099], [8.977, 3.139, 7.872], [6.831, 1.205, 8.201], [1.693, 1.096, 9.723], [0.237, 0.528, 5.768], [6.647, 10.227, 7.58], [4.456, 2.57, 5.462], [3.451, 2.866, 6.718], [7.292, 3.692, 13.615], [1.895, 8.942, 5.626], [3.862, 6.387, 12.478], [9.952, 2.892, 6.59], [6.951, 3.549, 5.092], [3.434, 4.455, 7.0], [9.718, 8.455, 5.474], [8.378, 7.651, 6.009], [4.515, 3.847, 9.905], [2.105, 4.549, 9.37], [3.227, 8.516, 6.481], [9.027, 6.408, 12.475], [1.108, 10.991, 12.694], [10.215, 5.344, 14.643], [3.613, 6.975, 6.153], [5.069, 7.458, 12.579], [4.383, 4.869, 12.812], [6.135, 9.835, 6.083], [6.282, 4.307, 16.652], [0.512, 7.299, 8.919], [2.606, 6.772, 13.394], [0.296, 9.447, 7.681], [5.799, 5.492, 6.458], [10.215, 10.226, 13.004], [1.412, 9.972, 9.851], [1.683, 0.936, 22.315], [5.518, 9.69, 21.836], [1.464, 9.564, 18.092], [0.314, 0.94, 23.788], [1.415, 8.135, 20.266], [9.52, 2.686, 23.416], [1.682, 7.936, 22.314], [9.52, 9.684, 23.418], [3.278, 8.028, 16.999], [2.309, 2.982, 13.213], [9.561, 8.191, 17.051], [6.13, 6.739, 17.797], [5.563, 7.939, 23.794], [10.376, 6.338, 16.514], [8.375, 0.936, 23.844], [5.381, 6.248, 19.673], [2.795, 2.686, 22.032], [7.989, 7.712, 18.329], [6.98, 2.088, 17.662], [8.807, 5.942, 18.885], [0.315, 7.939, 23.789], [8.374, 4.437, 23.842], [4.267, 9.685, 23.419], [6.931, 7.936, 22.32], [7.06, 9.709, 18.257], [0.267, 6.192, 21.831], [10.714, 9.686, 16.386], [8.043, 2.686, 22.032], [1.545, 0.964, 19.998], [4.931, 0.702, 15.933], [5.239, 2.511, 16.784], [1.682, 4.436, 22.315], [5.547, 9.651, 19.702], [8.374, 7.935, 23.845], [5.563, 0.938, 23.793], [8.044, 6.187, 22.031], [9.571, 10.744, 17.685], [2.509, 0.99, 18.109], [8.045, 9.686, 22.032], [5.563, 4.438, 23.794], [4.267, 6.186, 23.42], [3.685, 2.821, 17.933], [1.358, 4.229, 20.018], [4.268, 2.685, 23.421], [7.838, 4.403, 18.145], [3.555, 5.676, 18.889], [0.268, 9.691, 21.832], [5.517, 6.191, 21.837], [2.0, 5.586, 16.219], [0.314, 4.438, 23.787], [3.122, 4.437, 23.842], [9.254, 8.405, 19.688], [4.542, 6.334, 15.343], [10.674, 2.572, 19.772], [6.579, 4.631, 19.722], [6.932, 0.935, 22.321], [6.759, 11.289, 20.183], [1.18, 2.614, 17.994], [6.708, 7.831, 20.117], [3.123, 0.936, 23.843], [2.561, 7.581, 18.77], [0.267, 2.691, 21.83], [2.796, 9.687, 22.028], [4.032, 3.454, 15.351], [9.519, 6.186, 23.417], [6.931, 4.437, 22.32], [5.516, 2.692, 21.836], [2.143, 4.47, 18.126], [8.466, 3.215, 14.619], [3.122, 7.936, 23.842], [10.644, 9.694, 19.782], [2.795, 6.187, 22.03], [4.217, 8.038, 19.784], [2.872, 7.234, 15.378], [9.729, 4.252, 16.84], [10.123, 10.498, 14.59], [4.162, 10.699, 18.784], [10.122, 8.64, 12.555], [9.033, 5.133, 11.35], [7.851, 3.83, 12.08], [3.625, 1.075, 13.826], [4.167, 3.194, 13.605], [10.257, 6.521, 19.999], [1.646, 1.494, 14.247], [8.99, 10.594, 11.976], [1.888, 0.665, 16.024], [0.319, 6.927, 13.481], [8.041, 0.92, 18.75], [0.879, 7.879, 15.394], [8.84, 2.914, 19.058], [9.424, 0.836, 20.16], [6.721, 7.76, 14.674], [8.696, 6.045, 9.723], [0.418, 2.716, 14.916], [6.413, 6.138, 15.735], [6.047, 2.652, 13.564]]}, "run_times": ["melt and quench of 2 cells with the learned potential PET-MAD, 64 runs (168 atoms): 2,368 to 6,025 s each on 4 vCPUs (AMD EPYC, Intel Xeon).", "r²SCAN relaxation, 128 runs (168 atoms): 86 to 1,017 s each on 16 vCPUs (AMD EPYC, Intel Xeon).", "HSE06 single point, 4 runs (168 atoms): 381 to 480 s each on 16 vCPUs (AMD EPYC)."]}